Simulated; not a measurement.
{"formula": "CaPt2ZnGa", "space_group": "I-4m2", "property": "electric field gradients and quadrupole couplings", "method": {"name": "r²SCAN", "program": "dft", "known_error": "These runs use's own PAW data, which differ from the ground state's."}, "notes": ["The gradients are for atoms at rest. Vzz is the tensor's principal value of largest size. A coupling is the size of eQVzz/h, for the isotope's tabulated quadrupole moment Q (Stone, IAEA, INDC(NDS)-0833, 2021).", "Spin–orbit coupling is left out, which can move the gradients at and beside Pt. In our tests it moved some heavy elements' by next to nothing, and Bi's in Bi₂Se₃ by over half.", "We haven't compared a gradient at Pt with measurement, so the known error doesn't cover it."], "caution": "Some of these results are doubtful; see the notes after them.", "structure": {"cell": {"a": 4.05, "c": 11.416}, "sites": [["Ca", "2a", 0, 0, 0], ["Pt", "4e", 0, 0, 0.3845], ["Zn", "2c", 0, 0.5, 0.25], ["Ga", "2d", 0, 0.5, 0.75]], "relaxed_in": "r²SCAN", "starting_structure": "a calculated one from the Alexandria database"}, "values": {"sites": {"Ca": {"Vzz_1e21_V_per_m2": 3.27, "asymmetry": 0.0, "isotope": "43Ca", "quadrupole_coupling_size_MHz": 3.23, "highest_NQR_line_MHz": 0.691}, "Pt": {"Vzz_1e21_V_per_m2": -21.0, "asymmetry": 0.12, "Vzz_axis": "along c (towards a neighbouring Pt)"}, "Zn": {"Vzz_1e21_V_per_m2": 0.4, "asymmetry": 0.0, "isotope": "67Zn", "quadrupole_coupling_size_MHz": 1.19, "highest_NQR_line_MHz": 0.357}, "Ga": {"Vzz_1e21_V_per_m2": -0.6, "asymmetry": 0.0, "isotope": "69Ga", "quadrupole_coupling_size_MHz": 2.46, "highest_NQR_line_MHz": 1.23}}}, "ground_state": {"method": "r²SCAN", "program": "dft", "energy_above_hull_meV_per_atom": 49, "magnetic_order": "none"}, "notes_on_the_results": {"notes": ["By Löwdin's projections in the DFT code, Pt's d orbitals hold 9.17 electrons, and dxy + dx²−y² − (dxz + dyz)/2 − dz² is +0.07, with z along the axis of Vzz. These counts move charge from anions to cations, so they compare only between sites with like neighbours, and to about 0.03 electron. A positive imbalance makes Vzz more positive, but uneven p orbitals, which aren't counted, often outweigh it.", "The gradient at Pt is what is left of large parts that cancel.", "At Ca, Zn and Ga, a coarser mesh of k-points may change the gradient by up to a quarter, or by 0.04 × 10²¹ V/m² where it is small."]}, "run_times": {"this_property": ["r²SCAN single point with electric field gradients (5 atoms, 4,000 k-points): 88 s on 4 vCPUs (Intel Xeon).", "r²SCAN single point with electric field gradients on a coarser k-mesh as a check (5 atoms, 2,048 k-points): 38 s on 4 vCPUs (Intel Xeon).", "r²SCAN single point (5 atoms, 864 k-points): 17 s on 4 vCPUs (AMD EPYC).", "Together these used 9.5 vCPU-minutes."]}}